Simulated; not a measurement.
{"formula": "K2CuCdF6", "space_group": "Cmmm", "property": "magnetic ground state among collinear orders", "method": {"name": "r²SCAN+U (U = 3 eV on Cu)", "program": "dft", "known_error": "It can choose the wrong order, or give one to a crystal that really has none, and on three antiferromagnets of divalent Cu in our tests, r²SCAN with a U made the strongest coupling 1.3 to 1.9 times the measured one. Its competing phases and elements may have used any of our builds. Put on one zero, their energies agreed within 0.13 meV per atom in nine of ten, but about one magnetic run in fifty ended in another state."}, "notes": ["The moments are spins alone, and a site's is that within a sphere whose radius is about 0.4 of its atom's shortest bond.", "A label such as F3 counts that element's sites, in the structure's order.", "In our tests on five chlorides and bromides, the gap in r²SCAN with a U was up to 1.5 eV too narrow. We have tested no fluoride, whose gap may be several eV too narrow.", "With a U, an order of the d orbitals can distort a crystal far more than it really does."], "caution": "Some of these results are doubtful; see the notes after them.", "structure": {"cell": {"a": 8.2, "b": 8.418, "c": 4.32}, "sites": [["K", "4e", 0.25, 0.25, 0], ["Cu", "2c", 0.5, 0, 0.5], ["Cd", "2d", 0, 0, 0.5], ["F", "2a", 0, 0, 0], ["F", "2b", 0.5, 0, 0], ["F", "4h", 0.2695, 0, 0.5], ["F", "4j", 0, 0.2585, 0.5]], "relaxed_in": "r²SCAN+U (U = 3 eV on Cu)", "starting_structure": "a calculated one, made by putting other elements into a structure from the Materials Project or the Crystallography Open Database and relaxing it with the learned potential PET-OMat"}, "values": {"magnetic_order": "antiferromagnetic", "kind_of_order_is_decided_in_this_method": true, "net_moment_μB_per_formula_unit": 0.0, "site_moments_μB": {"Cu": [0.81, -0.81], "F3": [0.04, -0.04]}, "list_of_orders": [{"order": "the ground state's order (spins opposed in all of the Cu–Cu pairs at 4.32 Å and all at 5.88 Å)", "energy_meV_per_magnetic_atom": -3.0}, {"order": "spins opposed in none of the Cu–Cu pairs at 4.32 Å and all at 5.88 Å", "energy_meV_per_magnetic_atom": -2.6}, {"order": "spins opposed in all of the Cu–Cu pairs at 4.32 Å and half at 5.88 Å", "energy_meV_per_magnetic_atom": -2.0}, {"order": "spins opposed in none of the Cu–Cu pairs at 4.32 Å and half at 5.88 Å", "energy_meV_per_magnetic_atom": -1.4}, {"order": "parallel spins", "energy_meV_per_magnetic_atom": 0}]}, "ground_state": {"method": "r²SCAN+U", "program": "dft", "energy_above_hull_meV_per_atom": 29}, "notes_on_the_results": {"notes": ["By their coarse meshes of k-points, the list's energies can be several meV off.", "The crystal's relaxation began in space group P4/mmm with 10 atoms in the primitive cell, and didn't keep that symmetry.", "Spins are opposed in all of the Cu–Cu pairs at 4.32 Å and in all at 5.88 Å. The pairs that F bridges at over 140° are Cu–F–Cu at 4.32 Å (180°), all opposed.", "This is the lowest state found from seven collinear starts. The list's distances and energies, per Cu, are from rougher runs with fewer k-points, on the structure relaxed from parallel spins. With the two compared states relaxed and with the full k-points, this state lies 3.0 meV per Cu below parallel spins. In rougher runs, whose k-points may differ, another magnetic order lies only 1.7 meV per Cu above the one that is given, and has a gap in r²SCAN+U that is about 0.3 eV narrower. The list leaves out further states, from −1.0 up.", "The electrons with a U may settle in several states, and this is the lowest that a search found in this cell. The orbitals with a U have less symmetry than the starting structure, and the atoms were free to follow."]}}